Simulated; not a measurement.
{"formula": "Y4PdSe2S", "space_group": "P2/m", "property": "Bader charges", "method": {"name": "r²SCAN, with Bader's analysis of the density", "program": "our DFT code", "known_error": "In our tests on over 100 crystals, our DFT code's and VASP's mean charges of an element differed by 0.01 e in the median, and by about 0.3 e at most, in perchlorates, where our DFT code's match a calculation with all the electrons."}, "notes": ["A Bader charge is not an oxidation state: in a salt it's usually smaller, and in an alloy it also counts how the atoms share the space.", "Our own script averages the atoms' charges, and gives any maximum of the density on a bond between two like atoms of a non-metal or metalloid to those atoms.", "Electrons between the atoms, as in an electride, count as an atom's unless the density has a maximum there."], "values": {"mean_charges_e": {"Y": 1.74, "Pd": -2.16, "Se": -1.56, "S": -1.68}, "mean_basin_volumes_Å3": {"Y": 15.9, "Pd": 32.9, "Se": 31.9, "S": 28.1}}, "structure": {"cell": {"a": 7.088, "b": 3.973, "c": 7.073, "beta": 109.18}, "sites": [["Y", "2m", 0.2375, 0, 0.7425], ["Y", "2n", 0.2333, 0.5, 0.2415], ["Pd", "1a", 0, 0, 0], ["Se", "1e", 0.5, 0.5, 0], ["Se", "1g", 0.5, 0, 0.5], ["S", "1f", 0, 0.5, 0.5]], "relaxed_in": "r²SCAN", "starting_structure": "a calculated one from the Alexandria database"}, "ground_state": {"method": "r²SCAN", "program": "our DFT code", "energy_above_hull_meV_per_atom": 33, "magnetic_order": "none"}, "run_times": {"this_property": ["Our DFT code, r²SCAN single point with Bader charges (8 atoms, 480 k-points): 12 s on 16 vCPUs (AMD EPYC)."]}}